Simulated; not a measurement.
{"formula": "Tl6CoCl8", "space_group": "R-3m", "property": "electric field gradients and quadrupole couplings", "method": {"name": "r²SCAN+U+rVV10 (U = 2.3 eV on Co)", "program": "dft", "known_error": "In our tests on 74 crystals, none a known magnet or with a U, 83 quadrupole couplings lay typically 10% from the measured ones, but small ones can be far off, and in four salts with nearly degenerate d orbitals Fe's Mössbauer splittings were mostly 1.6 to 3 times too large."}, "notes": ["The gradients are for atoms at rest. Vzz is the tensor's principal value of largest size. A coupling is the size of eQVzz/h, for the isotope's tabulated quadrupole moment Q (Stone, IAEA, INDC(NDS)-0833, 2021). A site's number counts its element's sites in the structure's order.", "Spin–orbit coupling is left out, which can move the gradients at and beside Tl. In our tests it moved some heavy elements' by next to nothing, and Bi's in Bi₂Se₃ by over half.", "We haven't compared a gradient at Tl1 and Tl2 with measurement, so the known error doesn't cover it.", "The gradients are those of the magnetic state, whose order, uneven filling of the orbitals or slight distortion can give a site a gradient or an asymmetry that the structure's symmetry forbids. Where it makes a site's atoms differ, the largest is given. An NQR line leaves out the hyperfine field of that order, which would split it.", "The remaining notes are on the crystal's structure and ground state.", "In our tests on five chlorides and bromides, the gap in r²SCAN with a U was up to 1.5 eV too narrow.", "With spin–orbit coupling a gap in r²SCAN+U+rVV10 is usually too narrow, so it needn't be nearer the real one than the gap without.", "r²SCAN+U+rVV10 can choose the wrong magnetic order, or give one to a crystal that really has none.", "With a U, an order of the d orbitals can distort a crystal far more than it really does."], "caution": "The crystal's structure or ground state is in some doubt; see the notes after the results.", "structure": {"cell": {"a": 8.868, "c": 21.561}, "sites": [["Tl", "9d", 0.5, 0, 0.5], ["Tl", "9e", 0.5, 0, 0], ["Co", "3a", 0, 0, 0], ["Cl", "6c", 0, 0, 0.25], ["Cl", "18h", 0.1333, 0.8667, 0.0664]], "relaxed_in": "r²SCAN+U+rVV10 (U = 2.3 eV on Co)", "starting_structure": "a calculated one, made by putting other elements into a structure from the Materials Project or the Crystallography Open Database and relaxing it with the learned potential PET-OMat"}, "values": {"sites": {"Tl1": {"Vzz_1e21_V_per_m2": 8.8, "asymmetry": 0.43}, "Tl2": {"Vzz_1e21_V_per_m2": 9.04, "asymmetry": 0.43}, "Co": {"Vzz_1e21_V_per_m2": 7.5, "asymmetry": 0.0, "isotope": "59Co", "quadrupole_coupling_size_MHz": 76.2, "highest_NQR_line_MHz": 16.3}, "Cl1": {"Vzz_1e21_V_per_m2": -0.051, "asymmetry": 0.0, "Vzz_axis": "along c", "isotope": "35Cl", "quadrupole_coupling_size_MHz": 0.1, "highest_NQR_line_MHz": 0.05}, "Cl2": {"Vzz_1e21_V_per_m2": 4.53, "asymmetry": 0.12, "Vzz_axis": "towards a neighbouring Co", "isotope": "35Cl", "quadrupole_coupling_size_MHz": 8.96, "highest_NQR_line_MHz": 4.49}}}, "ground_state": {"method": "r²SCAN+U+rVV10", "program": "dft", "energy_above_hull_meV_per_atom": 66, "magnetic_order": "ferromagnetic", "kind_of_order_is_decided_in_this_method": false}, "notes_on_the_results": {"notes": ["By Löwdin's projections, Cl1's p orbital along the axis of Vzz holds 1.81 electrons, and the two across it 1.80 each on average; Cl2's p orbital along the axis of Vzz holds 1.83 electrons, and the two across it 1.84 each on average. These counts move charge from anions to cations, so they compare only between sites with like neighbours, and to about 0.03 electron. In our tests an imbalance of under 0.2 electron followed the gradient poorly.", "The remaining notes are on the crystal's structure and ground state.", "The crystal's structure is within 0.1 Å of space group Fm-3m.", "The crystal's relaxation began in space group Fm-3m with 15 atoms in the primitive cell, and didn't keep that symmetry.", "The magnetic order is undecided, since the lowest states are too close to rank with confidence. The spins lie 8.8 Å or more apart and hardly couple, so they would be paramagnetic at all but the lowest temperatures.", "The gap depends on the order: in r²SCAN+U+rVV10 and on the same k-points, another state, with opposed spins and no net moment, has a gap that is 0.05 eV wider.", "The electrons with a U may settle in several states, and this is the lowest that a search found in this cell."]}, "run_times": {"this_property": ["r²SCAN+U+rVV10 single point with electric field gradients (15 atoms, 108 k-points, spin-polarised): 86 s on 16 vCPUs (Intel Xeon).", "r²SCAN+U+rVV10 single point (15 atoms, 108 k-points, spin-polarised): 30 s on 16 vCPUs (AMD EPYC).", "Together these used 31 vCPU-minutes."]}}